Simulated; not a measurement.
{"formula": "K2Be2Si3O9", "space_group": "P2_1/c", "property": "band gap under pressure", "method": {"name": "r²SCAN, from cells of slightly less and more volume with the shape and atoms relaxed, at 0 K", "program": "dft", "known_error": "In our tests of r²SCAN on nine mostly stiff crystals without moments, the gap's dE/d ln V was on average 1.0 eV from the measured one and its dE/dP 7 meV per GPa, though a soft crystal's error per GPa can be many times that."}, "notes": ["The remaining notes are on the crystal's structure and ground state.", "The gap in r²SCAN is typically 20 to 30% too narrow, by our tests."], "structure": {"cell": {"a": 10.213, "b": 6.909, "c": 12.119, "beta": 106.83}, "sites": [["K", "4e", 0.0394, 0.1283, 0.3565], ["K", "4e", 0.4401, 0.6111, 0.8525], ["Be", "4e", 0.0703, 0.5907, 0.4577], ["Be", "4e", 0.4358, 0.5725, 0.5575], ["Si", "4e", 0.2429, 0.1809, 0.1269], ["Si", "4e", 0.2576, 0.0314, 0.8183], ["Si", "4e", 0.2617, 0.6141, 0.0799], ["O", "4e", 0.0994, 0.0731, 0.0667], ["O", "4e", 0.1211, 0.6984, -0.0008], ["O", "4e", 0.123, 0.5063, 0.3561], ["O", "4e", 0.2421, 0.2461, 0.7563], ["O", "4e", 0.2594, 0.1221, 0.555], ["O", "4e", 0.264, 0.626, 0.2173], ["O", "4e", 0.3739, 0.049, 0.1406], ["O", "4e", 0.3983, 0.0187, 0.9219], ["O", "4e", 0.3984, 0.7021, 0.0599]], "relaxed_in": "r²SCAN", "starting_structure": "a measured one from the Crystallography Open Database"}, "values": {"gap_slope_with_pressure_meV_per_GPa": 61.3, "gap_slope_with_log_volume_eV": -4.79, "least_direct_gap_slope_with_log_volume_eV": -4.63, "hydrostatic_bulk_modulus_GPa": 78.2}, "ground_state": {"method": "r²SCAN", "program": "dft", "energy_above_hull_meV_per_atom": 0, "band_gap_eV": 5.54, "magnetic_order": "none"}, "notes_on_the_results": {"notes": ["With 2% less and more volume (steps of 0.02 in ln V), and the shape and atoms relaxed, the pressure changes by +1.61 and −1.52 GPa, which is a bulk modulus of 78.2 GPa. Each 1% of volume changes a by 0.37%, b by 0.33% and c by 0.26%, and the angles too.", "The r²SCAN gap changes by +96 meV when squeezed and by −95 meV when stretched, so dE/d ln V is −4.79 eV and dE/dP is 61.3 meV per GPa.", "The least direct gap changes by +93 meV when squeezed and by −92 meV when stretched, so its dE/d ln V is −4.63 eV and its dE/dP is 59.1 meV per GPa."]}, "run_times": {"this_property": ["r²SCAN relaxation in a fixed cell, 9 runs (64 atoms, 48 k-points): from 19 s (2 steps) to 1.7 min (5 steps) on 16 vCPUs, summing to 8.5 min.", "r²SCAN single point with band energies, 3 runs (64 atoms, 12 k-points, bands at 27 k-points): 27 to 34 s each on 16 vCPUs (Intel Xeon), summing to 88 s.", "Together these used 2.7 vCPU-hours."]}}